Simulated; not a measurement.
{"property": "adsorption energy", "adsorbate": "Et2O", "adsorbate_name": "diethyl ether", "adsorbate_formula": "C4H10O", "surface": "bare Cu(111)", "series": ["Adsorption of Et2O on the metals, nitrides and oxides that meet in selective deposition, changing the surface"], "definition": "The energy of the slab with one adsorbate, less those of the relaxed clean slab and the free adsorbate, so that a negative one means binding. It has no zero-point, thermal or spin–orbit term.", "method": "Plane-wave PAW DFT, with a dipole correction and Gaussian smearing of 0.2 eV, extrapolated to none. r²SCAN+rVV10 relaxed the slabs at a cutoff of 570 eV with a shifted 2×2 mesh, and their energies are single points with a shifted 4×4 mesh. rev-vdW-DF2 and vdW-DF2 each relaxed the lowest structure and its references again, with no search of its own (so a looser form may be lower in it) and with the slab scaled to its own lattice, at 510 eV (570 for vdW-DF2). The free adsorbate is in a box, at Γ with 0.01 eV of smearing, relaxed from a conformer that the learned potential OrbMol chose. The DFT code's cutoffs are the middle of a smooth edge, and its single points have its search for lower electronic states. The slab's runs have no spin.", "slab": "The slab was cut from the bulk crystal, with 4 atomic layers. The lowest 2 are held at the bulk's places. Its cell has 64 Cu, and one adsorbate on one side, which is 1.14 per nm².", "search": "The learned potential PET-MAD with D3 and another learned potential proposed poses from 240 starts and 48 further moves. DFT took a few steps in 10 trials, and went on to relax 4. The search was for the whole molecule, and didn't look for its reactions, whose products may lie much lower. Starts were put in contact, so a barrier may lie between the gas and a structure here.", "known_errors": "Against 16 measured energies of NH₃ and small organic molecules on Cu, Ag, Au and Pt, r²SCAN+rVV10 failed our check. It missed them by 0.22 eV on average (31% of their mean), always binding too strongly, and changes between like cases by 0.22 eV (42%). The other methods' errors in the energies were 11% in rev-vdW-DF2, 34% in vdW-DF2 and 55% in RPBE (4 cases). Against the RPA on its own structures, on Cu, Ru, Mo and TiN, r²SCAN+rVV10 bound molecules more strongly by 0.42 eV on average (44%, in 38 cases), and atoms and radicals by 0.45 eV (12%, in 17). rev-vdW-DF2 did so by 21% and 13%. In 70 random cases, two searches that were at least as thorough as this one differed by over 0.05 eV in five (by up to 1.2 eV, or about 50%), and in a sixth only one of them found a minimum with the molecule whole. So a lower structure is missed in a few per cent or more. In 25 cases, 1.3 to 2 times the area moved the energy by 0.02 eV on average (1%), and 0.19 at most. On ten metallic faces two more held layers moved CO's and O's energies by 0.06 eV on average (2%), and by 0.13 at most.", "adsorption_energy_eV": {"r²SCAN+rVV10": -0.72, "rev-vdW-DF2": -0.52, "vdW-DF2": -0.42}, "agreement": "The 3 functionals agree on the sign. They span 0.30 eV, or 42% of r²SCAN+rVV10's value.", "log10_of_the_desorption_rate_per_s": {"about": "Only an estimate, which takes the binding energy for the barrier. Its prefactor of 1e16 per second is assumed, and could be off by two or three powers of ten. Each 0.1 eV of error in the energy is about another, and r²SCAN+rVV10 mostly binds too strongly, so the true rate is probably higher, and may lie outside the range. A reaction may come first.", "150 °C": {"r²SCAN+rVV10": 7, "range_over_the_functionals": [7, 11]}, "300 °C": {"r²SCAN+rVV10": 10, "range_over_the_functionals": [10, 12]}}, "in_r²SCAN+rVV10": {"geometry": {"about": "A bond here is a distance within 0.4 Å of the sum of two covalent radii, or 0.3 Å with H.", "binding": "Its O is bonded to 1 Cu of the surface.", "bonds_to_the_surface": {"adsorbate O (which had bonds to 2 C) to surface Cu": {"ang": [2.16], "bond_index_ICOBI": [0.11]}}, "height_of_its_lowest_O_over_the_outermost_Cu_ang": 2.27, "its_most_changed_bonds_free_and_adsorbed_ang": {"C–O": [[1.415, 1.439], [1.415, 1.439]]}, "angles_free_and_adsorbed_deg": {"at its bonded O": [[112.3], [114.3]]}, "largest_move_in_the_slab_but_for_H_ang": {"Cu": 0.12}, "shortest_distance_to_its_periodic_images_ang": 4.69}, "parts_of_the_energy_eV": {"straining_the_slab": 0.05, "straining_the_adsorbate": 0.14, "between_its_periodic_images_without_the_slab": 0.0, "joining_the_two_in_those_shapes": -0.91}, "rVV10's_term_within_the_whole_eV": -0.43, "bader_charges_e": {"net_on_the_adsorbate's_atoms": -0.03, "at_its_closest_bonds_before_and_after": {"adsorbate O (which had bonds to 2 C)": [-1.12, -1.13], "surface Cu": [-0.03, 0.16]}}, "dipole_of_the_free_adsorbate_debye": 1.02, "work_function_clean_and_covered_eV": [4.93, 3.69], "d_band_centre_of_the_clean_site_from_the_fermi_level_eV": {"Cu": -2.6}, "other_relaxed_structures": [{"binding": "Its H is near enough to the surface's Cu for a long or partial bond.", "closest_bonds": ["adsorbate H (which had bonds to 1 C) to surface Cu, 2.25 Å"], "energy_from_the_same_zero_eV": -0.63}], "structure": {"about": "In Å, from the slab's nearest atom, with z along the outward normal.", "cell_ang": [[10.07, 0.0, 0.0], [-5.035, 8.721, 0.0], [0.0, 0.0, 27.0]], "adsorbate": ["C -0.79 -1.99 3.31", "C 0.39 -1.13 2.94", "O -0.01 0.01 2.16", "C -0.41 1.15 2.94", "C 0.77 2.01 3.32", "H -1.30 -2.35 2.41", "H -0.46 -2.86 3.88", "H -1.52 -1.45 3.92", "H 0.93 -0.78 3.82", "H 1.10 -1.69 2.31", "H -1.11 1.70 2.30", "H -0.97 0.80 3.81", "H 0.43 2.88 3.88", "H 1.28 2.37 2.42", "H 1.49 1.47 3.93"], "nearest_atoms_of_the_slab": ["Cu 0.00 0.00 0.00", "Cu -1.27 2.20 -0.14", "Cu 1.28 -2.20 -0.14", "Cu -1.27 -2.20 -0.14", "Cu 1.27 2.20 -0.14", "Cu -2.54 0.00 -0.13", "Cu 2.54 0.00 -0.13", "Cu -2.52 -4.36 -0.12", "Cu 0.00 4.37 -0.11", "Cu 0.00 -4.36 -0.12", "Cu -3.78 -2.18 -0.11", "Cu 3.78 2.18 -0.12", "Cu -3.78 2.18 -0.12", "Cu 3.78 -2.18 -0.11", "Cu -2.52 4.36 -0.11"]}}, "as_the_other_functionals_relaxed_it": {"rev-vdW-DF2": {"lattice_longer_by_percent": 1.3, "bond_from_its_O_to_Cu_ang": 2.22}, "vdW-DF2": {"lattice_longer_by_percent": 5.4, "binding": "Its O is near enough to the surface's Cu for a long or partial bond.", "distance_from_its_O_to_Cu_ang": 2.44}}, "orbital_levels_from_the_vacuum_eV": {"about": "An empty level within 1.2 eV of the vacuum is left out.", "r²SCAN+rVV10": {"free_adsorbate": {"highest_filled": -6.05}}}, "runs_below": "They are those on the slab with its adsorbate, and any that ran out of memory. The references' had like inputs, and are left out with their warnings. The first steps were stopped after six on purpose, which the DFT code can call a failure.", "run_times": ["relaxations with a learned potential, and not DFT (79 atoms): 31 s on one shared H100.", "search for poses with the learned potential PET-MAD-S 1.6.0 and D3 (79 atoms): 1,082 s on 16 vCPUs (AMD EPYC).", "r²SCAN+rVV10 first steps from several poses in the DFT code, 3 runs (79 atoms): 604 to 1,334 s each on 8 vCPUs (AMD EPYC).", "r²SCAN+rVV10 relaxation, 4 runs (79 atoms): 120 to 486 s each on 8 vCPUs (AMD EPYC, Intel Xeon).", "r²SCAN+rVV10 single point, 3 runs (79 atoms): 457 to 838 s each on 16 vCPUs (Intel Xeon).", "rev-vdW-DF2 relaxation (79 atoms): 552 s on 8 vCPUs (AMD EPYC).", "rev-vdW-DF2 single point (79 atoms): 86 s on 16 vCPUs (AMD EPYC).", "vdW-DF2 relaxation (79 atoms): 693 s on 8 vCPUs (AMD EPYC).", "vdW-DF2 single point (79 atoms): 140 s on 16 vCPUs (AMD EPYC)."]}